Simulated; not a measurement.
{"material": "amorphous Al₅₄Hf₄₆ oxynitride with 31% N", "nominal_atomic_percent": {"Al": 21.62, "Hf": 18.42, "N": 18.59, "O": 41.38}, "how_its_cells_were_made": "The learned potential PET-MAD-S 1.6 cooled 6 melts of about 100 atoms (starting temperature 4000 to 4400 K) at 89 to 98 K/ps, with its pressure corrected to DFT's, to 45% of their starting temperature, and then to 300 K in a few ps. VASP, in r²SCAN+rVV10 without spin, then relaxed each glass's atoms and volume at 0 K. Springs kept the hot anions from pairing. So fast a quench leaves more disorder than a real glass has, and the composition may really crystallise or unmix.", "cell": "Number 4 of 6. One cell's values scatter about the glass's.", "atoms_in_the_cell": {"Al": 21, "Hf": 19, "N": 19, "O": 41}, "structure": {"method": "A learned potential's quench, last relaxed in r²SCAN+rVV10 by our DFT code.", "cubic_cell_side_angstrom": 10.668, "positions_angstrom": {"Al": [[7.22, 7.91, 4.54], [10.32, 0.97, 4.15], [4.66, 7.25, 3.35], [3.65, 5.36, 1.26], [2.58, 7.99, 10.6], [4.02, 9.62, 6.72], [9.62, 3.64, 7.79], [2.11, 5.46, 3.47], [1.77, 2.73, 2.22], [3.29, 0.56, 0.59], [9.88, 9.09, 5.4], [10.34, 6.94, 10.11], [4.19, 3.25, 9.6], [3.1, 6.86, 7.73], [8.31, 0.73, 6.83], [0.72, 6.12, 6.29], [10.42, 4.87, 1.34], [5.6, 5.59, 5.97], [1.35, 4.6, 9.01], [7.96, 10.54, 3.73], [8.08, 0.36, 10.13]], "Hf": [[7.39, 3.55, 10.19], [5.43, 6.31, 9.38], [8.48, 6.23, 7.3], [0.22, 3.72, 4.95], [5.15, 0.09, 3.58], [2.46, 1.02, 5.12], [7.49, 3.04, 5.31], [1.88, 1.76, 8.21], [2.03, 8.59, 4.81], [5.36, 0.87, 8.12], [7.09, 5.48, 2.04], [3.21, 4.05, 6.39], [7.09, 8.78, 8.62], [5.08, 3.23, 3.19], [10.48, 1.09, 0.62], [10.32, 9.48, 8.8], [5.55, 9.47, 0.81], [8.78, 8.57, 1.7], [8.13, 2.56, 2.4]], "N": [[10.01, 4.96, 6.51], [5.56, 9.58, 7.59], [7.01, 4.17, 3.57], [9.02, 0.15, 5.25], [1.51, 2.52, 6.28], [2.82, 3.6, 8.47], [6.76, 1.51, 3.64], [1.02, 10.26, 4.44], [1.92, 5.11, 5.28], [9.24, 7.56, 8.74], [9.24, 2.82, 4.22], [3.96, 1.73, 4.04], [8.45, 10.45, 8.38], [8.59, 1.97, 0.15], [3.06, 4.08, 2.45], [9.43, 9.93, 0.24], [4.35, 5.63, 7.3], [3.43, 0.7, 7.16], [6.22, 7.99, 10.31]], "O": [[7.2, 9.95, 1.95], [0.1, 9.47, 6.95], [1.86, 1.15, 1.37], [6.32, 0.07, 9.95], [3.44, 9.52, 0.2], [4.83, 4.14, 5.11], [1.51, 6.06, 7.9], [2.86, 8.26, 6.71], [9.66, 6.84, 1.09], [4.82, 8.8, 2.61], [8.43, 7.76, 5.84], [0.44, 5.06, 3.03], [2.93, 7.07, 3.72], [0.3, 3.19, 8.76], [1.11, 2.16, 3.76], [0.35, 3.13, 1.23], [9.49, 0.86, 2.55], [3.77, 9.82, 4.95], [0.49, 5.37, 10.37], [6.76, 5.43, 10.62], [7.46, 7.25, 2.86], [3.61, 7.33, 9.32], [6.25, 3.27, 1.33], [4.7, 0.62, 1.64], [8.7, 4.38, 1.36], [8.89, 2.41, 6.9], [6.64, 9.56, 4.49], [3.65, 1.55, 9.84], [6.63, 6.9, 7.85], [5.68, 6.97, 4.82], [0.74, 0.56, 9.47], [7.17, 4.86, 6.28], [6.59, 1.47, 6.65], [2.63, 6.74, 1.13], [8.47, 4.55, 8.76], [9.23, 8.99, 3.54], [0.4, 7.54, 5.3], [5.83, 2.88, 9.05], [5.05, 5.91, 2.25], [4.23, 4.79, 10.41], [0.96, 8.19, 9.96]]}}, "density": {"method": "The volume that VASP's r²SCAN+rVV10 gave after the learned potential's quench.", "known_error": "It was 4% from the measured density (root mean square) in 45 oxide glasses and dense films.", "g_per_cm3": 6.68}, "thermal_conductivity": {"method": "Calculated by the harmonic theory of Allen and Feldman, in r²SCAN+rVV10 without spin, by our plane-wave PAW DFT code. That relaxed the cell's atoms again at its volume, to 0.003 eV/Å, and found its force constants by perturbation theory, at 500 eV and Γ. They were interpolated to 4×4×4 wavevectors, with the long-ranged forces of the Born charges. A mode's diffusivity sums its couplings to the others by the heat flux, and we gave that sum's delta function a Gaussian's standard deviation of 1.3 meV, which is four spacings of the lower half of the modes. The modes have Bose–Einstein statistics, and the structure is frozen at every temperature. Anharmonicity, the long free paths of sound waves, any electrons' heat and a film's interfaces are left out.", "known_error": "It usually reads low, and it failed its check on films. For about 55 bulk oxide glasses at room temperature, it gave a median 0.8 of the measured value, and 0.65 to 1.1 for eight in ten. About a quarter of those were measured as diffusivities, which we multiplied by our own heat capacities. For 19 oxide and nitride films the median was 0.8 too, but that range was 0.5 to 1.6, and it predicted the changes between one laboratory's films no better than assuming none. In–Zn and In–Ga–Zn oxides read 0.45 to 0.75, and no oxide of Hf or Zr could be checked. Other temperatures are nearly unchecked, and the cold values can be much lower still, as Si₃N₄'s was at 100 K.", "at_300_k_w_per_m_k": 0.819, "along_x_y_and_z_at_300_k_w_per_m_k": [0.82, 0.861, 0.775], "by_temperature_w_per_m_k": {"100 K": 0.35, "150 K": 0.514, "200 K": 0.645, "250 K": 0.745, "300 K": 0.819, "400 K": 0.916, "500 K": 0.972, "600 K": 1.01}}, "dielectric_response": {"method": "Perturbation theory in r²SCAN+rVV10 by our DFT code, on a shifted 2×2×2 mesh, with the ions' part from the harmonic modes at Γ. One soft mode can dominate that part in a cell.", "known_error": "These weren't themselves checked against measurements. In 356 oxide cells both constants were a median 2% above those of a method in VASP, whose static constant erred by about 25% against measured oxides. That one was 1.6 to 1.8 times too high for five of nine films with much La or Zr, and only 0.4 to 0.6 of the four highest measured constants, those of Nb₂O₅, SrTa₂O₆, LaLuO₃ and a bismuth borate.", "electronic_dielectric_constant": 4.34, "static_dielectric_constant": 15.1, "mean_born_charges_e": {"Al": 2.84, "Hf": 4.62, "N": -2.83, "O": -2.28}}, "run_times": ["r²SCAN+rVV10 relaxation, perturbation theory with a field and Allen–Feldman sums in our DFT code (100 atoms): 760 s on 16 vCPUs (AMD EPYC)."]}